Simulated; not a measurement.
{"formula": "CsCuCoBr5", "space_group": "P-1", "property": "Bader charges", "method": {"name": "r²SCAN+U+rVV10 (U = 2.3 eV on Co), with Bader's analysis of the density", "program": "our DFT code", "known_error": "In our tests on over 100 crystals, our DFT code's and VASP's mean charges of an element differed by 0.01 e in the median, and by about 0.3 e at most, in perchlorates, where our DFT code's match a calculation with all the electrons."}, "notes": ["Sites are numbered by element in the order of the structure's list, and are given only where an element's atoms differ by 0.05 e or more.", "A Bader charge is not an oxidation state: in a salt it's usually smaller, and in an alloy it also counts how the atoms share the space.", "Our own script averages the atoms' charges, and gives any maximum of the density on a bond between two like atoms of a non-metal or metalloid to those atoms.", "The remaining notes are on the crystal's structure and ground state.", "r²SCAN binds monovalent Cu in halides too weakly against divalent Cu and the metal, by 0.3 to 0.5 eV for each Cu atom in our tests against measurement. So it makes the real CuCl, CuBr and CuI unstable, and halides with less Cu too stable.", "r²SCAN+U+rVV10 can choose the wrong magnetic order, or give one to a crystal that really has none.", "With a U, an order of the d orbitals can distort a crystal far more than it really does."], "caution": "The crystal's structure or ground state is in some doubt; see the notes after the results.", "structure": {"cell": {"a": 7.284, "b": 7.465, "c": 9.776, "alpha": 98.21, "beta": 109.15, "gamma": 105.08}, "sites": [["Cs", "2i", 0.2957, 0.6123, 0.3396], ["Cu", "1a", 0, 0, 0], ["Cu", "1b", 0, 0, 0.5], ["Co", "2i", 0.345, 0.74, 0.8185], ["Br", "2i", 0.162, 0.072, 0.3279], ["Br", "2i", 0.1615, 0.7494, 0.9855], ["Br", "2i", 0.2058, 0.4295, 0.6519], ["Br", "2i", 0.3133, 0.2522, 0.0267], ["Br", "2i", 0.328, 0.9648, 0.6646]], "relaxed_in": "r²SCAN+U+rVV10 (U = 2.3 eV on Co)", "starting_structure": "a calculated one from the Alexandria database"}, "values": {"mean_charges_e": {"Cs": 0.85, "Cu": 0.85, "Co": 1.08, "Br": -0.55}, "charges_of_unlike_sites_e": {"Br1": -0.57, "Br2": -0.53, "Br3": -0.64, "Br4": -0.51, "Br5": -0.53}, "mean_basin_volumes_Å3": {"Cs": 36.8, "Cu": 12.3, "Co": 13.8, "Br": 34.4}}, "ground_state": {"method": "r²SCAN+U+rVV10", "program": "our DFT code", "energy_above_hull_meV_per_atom": 46, "magnetic_order": "ferrimagnetic", "kind_of_order_is_decided_in_this_method": false}, "notes_on_the_results": {"notes": ["The remaining notes are on the crystal's structure and ground state.", "The crystal's relaxation moved far from the starting structure.", "The crystal's relaxation began in space group C2/c with 16 atoms in the primitive cell, and didn't keep that symmetry.", "The magnetic order is undecided, since the order that was lowest in rougher runs has no final run on this structure.", "The pattern of the opposed spins is in doubt, since the order that was lowest in rougher runs seems to lack a change of structure by which the ground state gained.", "The crystal has moments on Cu, which has no U, and in our tests on such compounds so narrow a gap in r²SCAN+U+rVV10 was typically a seventh of HSE06's."]}, "run_times": {"this_property": ["Our DFT code, r²SCAN+U+rVV10 single point with Bader charges (16 atoms, 80 k-points, spin-polarised): 1.8 min on 16 vCPUs (Intel Xeon)."]}}